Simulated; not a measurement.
{"formula": "CuCrSnS4", "space_group": "Imma", "property": "altermagnetism and spin splitting", "method": {"name": "r²SCAN", "program": "dft", "known_error": "Its classing of a given order agreed with a second analysis for all 137 antiferromagnets in our tests, so it is as sure as the calculated order and structure."}, "notes": ["The values leave out spin–orbit coupling.", "The remaining notes are on the crystal's structure and ground state.", "r²SCAN can choose the wrong magnetic order, or give one to a crystal that really has none."], "caution": "The crystal's structure or ground state is in some doubt; see the notes after the results.", "values": {"is_altermagnet": false, "largest_spin_moment_within_a_sphere_μB": 2.76, "best_other_order_less_best_altermagnet_meV_per_magnetic_atom": -25}, "structure": {"cell": {"a": 7.147, "b": 7.283, "c": 10.155}, "sites": [["Cu", "4e", 0, 0.25, 0.6331], ["Cr", "4c", 0.25, 0.25, 0.25], ["Sn", "4a", 0, 0, 0], ["S", "8h", 0, 0.0213, 0.25], ["S", "8i", 0.2487, 0.25, 0.4891]], "relaxed_in": "r²SCAN", "starting_structure": "a calculated one from the Materials Project"}, "ground_state": {"method": "r²SCAN", "program": "dft", "energy_above_hull_meV_per_atom": 0, "magnetic_order": "antiferromagnetic"}, "notes_on_the_results": {"notes": ["In the calculated order, spins are parallel out to 3.57 Å, and opposed in all of the Cr–Cr pairs at 6.25 Å and in none at 7.15 Å. The real crystal's pattern can be another.", "It isn't an altermagnet, since a translation takes one spin's atoms to the other's, which makes the two spins' bands the same at every k-point. Of the orders that were searched, the best altermagnet lies 25 meV per Cr higher. That compares the best order of each sort on the structure and k-points of the search's rougher runs, and so leaves out what each gains by relaxing.", "The remaining notes are on the crystal's structure and ground state.", "Without a U, the gap in r²SCAN of a compound with moments on an open d shell can be several times too narrow."]}}